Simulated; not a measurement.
{"formula": "LaHfRh2", "space_group": "P4/mmm", "property": "plasma frequency and Fermi velocity", "method": {"name": "r²SCAN", "program": "The DFT code and BoltzTraP2 26.3.1", "known_error": "In our tests on 28 metals, its plasma frequencies missed the measured ones by 13% in the median and were mostly too high, most of all in the magnets Fe and FeSn, at 1.7 and 2.6 times the measured."}, "notes": ["BoltzTraP2 interpolated the bands from 3969 irreducible k-points. The sums over the Fermi surface are at 300 K, without spin–orbit coupling. The plasma frequency is Drude's, unscreened. All electrons are taken to have one mean free path λ, which isn't calculated. Correlations that make electrons heavier are left out."], "caution": "The crystal's structure or ground state is in some doubt; see the notes after the results.", "values": {"plasma_frequency_eV": 4.49, "rms_fermi_velocity_1e5_m_per_s": 4.33, "resistivity_times_mean_free_path_1e-16_ohm_m2": 11.5, "lowest_plasma_frequency_eV": 4.43, "highest_plasma_frequency_eV": 4.61, "resistivity_times_mean_free_path_along_best_axis_1e-16_ohm_m2": 10.9, "resistivity_times_mean_free_path_along_worst_axis_1e-16_ohm_m2": 11.8}, "structure": {"cell": {"a": 3.28, "c": 7.366}, "sites": [["La", "1a", 0, 0, 0], ["Hf", "1b", 0, 0, 0.5], ["Rh", "2h", 0.5, 0.5, 0.2967]], "relaxed_in": "r²SCAN", "starting_structure": "a calculated one from the Alexandria database"}, "ground_state": {"method": "r²SCAN", "program": "dft", "energy_above_hull_meV_per_atom": 92, "magnetic_order": "none"}, "notes_on_the_results": {"notes": ["The plasma frequency is 4.43 eV in the ab plane and 4.61 along c, with a root mean square of 4.49. On their own k-mesh, these sums have 0.81 states per eV and atom at the Fermi level.", "The resistivity times λ is 11.8 × 10⁻¹⁶ Ω m² in the ab plane and 10.9 along c, with a harmonic mean of 11.5.", "The remaining notes are on the crystal's structure and ground state.", "Another structure of this formula, one built by analogy with a form of HfZrRh₂, in space group Cmcm, lies 41 meV per atom below the crystal."]}, "run_times": {"this_property": ["r²SCAN single point with band energies, 7 runs (4 atoms, 576 k-points): from 12 s (bands at 105 k-points) to 28 s (bands at 594 k-points) on 4 vCPUs (Intel Xeon), summing to 2.5 min.", "r²SCAN single point with band energies, 3 runs (4 atoms, 576 k-points): from 8 s (bands at 1,985 k-points) to 21 s (bands at 1,984 k-points) on 16 vCPUs, summing to 45 s.", "BoltzTraP2, band interpolation and Boltzmann transport, 4 runs (4 atoms): from 6 s (5 bands, 105 irreducible k-points) to 17 s (6 bands, 1,507 irreducible k-points) on 4 vCPUs (AMD EPYC), summing to 42 s.", "BoltzTraP2, band interpolation and Boltzmann transport (4 atoms, 6 bands, 3,969 irreducible k-points): 84 s on 32 vCPUs (Intel Xeon).", "Together these used 70 vCPU-minutes."]}}